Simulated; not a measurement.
{"formula": "MgCoMnF6", "space_group": "P-31c", "property": "orbital make-up of the electronic states", "method": {"name": "r²SCAN+U (U = 2.3 eV on Co and 1.7 eV on Mn), with Löwdin's projections of the states", "program": "our DFT code", "known_error": "In our tests on eleven compounds of Cr to Ni, VASP's U, which acts on other orbitals than our DFT code's, gave the d states 1 to 9 points more of the valence edge, in one made the lowest empty state another band's, and moved the d states' centre up by up to 0.4 eV and the anion's p down by up to 0.6 in the five where those were compared, while another choice of orbitals often changes a share by 10 to 60% of itself."}, "notes": ["Our DFT code projects the states on free atoms' orbitals, made orthogonal by Löwdin's method, and our own script averages over energy, so counts and shares are approximate.", "A shell's centre is the mean energy of the middle 80% of its filled states, over all its element's atoms, and its marks are the means around their 10% and 90% points. Its count includes its share of the bonds, so a formally empty shell has one too.", "What a shell has below the lowest energy that is counted, as in the 2s bands of N, O and F, is left out, so its count can be short.", "Energies are from the valence-band top, and states are counted down to −12 eV. A shell may have gaps between its marks, so its centre is a mean and needn't be a level. Weight in a distant band can pull a mark far out, and the centre too.", "The U lowers the filled states of the shell that it acts on and raises the empty ones, so these figures depend on its size.", "The shares of the highest filled and the lowest empty state are means over any states that are degenerate with them. Those within 0.3 eV can differ, since a flatter band nearby can outweigh that state.", "The rest of the states lies in shells that aren't named, such as most elements' outer s, or in no orbital, as between the atoms. Most metals' empty p shells aren't projected on, so their neighbours' counts and shares take in part of that weight.", "The remaining notes are on the crystal's structure and ground state.", "In our tests on five chlorides and bromides, the gap in r²SCAN with a U was up to 1.5 eV too narrow. We have tested no fluoride, whose gap may be several eV too narrow.", "r²SCAN+U can choose the wrong magnetic order, or give one to a crystal that really has none."], "caution": "The crystal's structure or ground state is in some doubt; see the notes after the results.", "values": {"filled_shells": {"Co 3d": {"electrons_per_atom": 7.1, "centre_eV": -2.52, "lower_mark_eV": -5.8, "upper_mark_eV": -0.5}, "Mn 3d": {"electrons_per_atom": 5.1, "centre_eV": -1.67, "lower_mark_eV": -5.0, "upper_mark_eV": -0.2}, "F 2p": {"electrons_per_atom": 5.8, "centre_eV": -4.36, "lower_mark_eV": -5.9, "upper_mark_eV": -2.6}}, "shares_within_0.3_eV_of_the_valence_band_top_percent": {"Mn 3d": 50, "Co 3d": 25, "F 2p": 24, "the rest": 2}, "shares_within_0.3_eV_of_the_conduction_band_bottom_percent": {"Co 3d": 96, "F 2p": 3, "the rest": 1}, "shares_of_the_highest_filled_state_percent": {"Mn 3d": 45, "Co 3d": 29, "F 2p": 26, "the rest": 1}, "shares_of_the_lowest_empty_state_percent": {"Co 3d": 96, "F 2p": 2, "the rest": 2}, "other_spins_edge_below_the_valence_band_top_eV": 1.38, "other_spins_edge_above_the_conduction_band_bottom_eV": 0.82, "top_and_bottom_have_opposite_spins": false}, "structure": {"cell": {"a": 5.193, "c": 9.076}, "sites": [["Mg", "2c", "1/3", "2/3", 0.25], ["Co", "2d", "2/3", "1/3", 0.25], ["Mn", "2b", 0, 0, 0], ["F", "12i", 0.0088, 0.3459, 0.1331]], "relaxed_in": "r²SCAN+U (U = 2.3 eV on Co and 1.7 eV on Mn)", "starting_structure": "a calculated one from the Alexandria database"}, "ground_state": {"method": "r²SCAN+U", "program": "our DFT code", "energy_above_hull_meV_per_atom": 19, "magnetic_order": "ferrimagnetic"}, "notes_on_the_results": {"notes": ["The remaining notes are on the crystal's structure and ground state.", "The electrons with a U may settle in several states, and this is the lowest that a search found in this cell."]}, "run_times": {"this_property": ["Our DFT code, r²SCAN+U single point with density of states (18 atoms, 108 k-points, 1,014-point k-mesh for the density of states, spin-polarised): 44 s on 16 vCPUs (AMD EPYC)."]}}